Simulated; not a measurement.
{"series": "A molecule breaks one of a surface atom's bonds (the proton's relay: none; the surface: Ge(100)-(2×1), with one OH and one H on each dimer, and every OH on the same side of the row; the site: 2; the bond: to OH; the atom's end groups: (OH); the atom's bonds to the solid: 3)", "what_changes": "the etchant", "about": "These values are gathered from the members' own records, and the series may have further members that aren't given here. A pair of members is compared in the methods that have both. The methods disagree on it if two put it in opposite orders, each by more than any stated margin, and it's otherwise too close to tell if one is within that margin. Signs are counted likewise. A percentage is null where the mean size is within the margin. Agreement between methods doesn't show that they're right.", "quantities": [{"quantity": "the barrier from the lowest earlier minimum on the surface to the saddle, in eV", "methods_and_checks": ["Plane-wave PAW DFT on slabs in VASP 6.6.1, with no zero-point terms. A learned potential proposed the structures, r²SCAN+rVV10 converged them, and any other method is a single point on those. Where 17 saddles from the same search were set against experiments, mostly for small molecules on silicon and metals, r²SCAN+rVV10's energy from the gas was off by 0.38 eV on average (70% of their mean size), and too low in 16. Against seven measured activation energies of eliminations from silanes, halodisilanes and germanes in the gas, r²SCAN+rVV10 with zero-point terms was off by 0.18 eV on average (8%), and missed our mark on the changes between like reactions (0.28 eV off, or about 100% of their mean size). On those molecules ωB97M-V (7%) and CCSD(T) (5%) met our marks. The highest step of one atom's removal didn't predict the measured activation energies of eight whole etches of Si and SiO₂, and missed our mark. Three of those, all by halogens or their atoms, had a stage for which no path to a stable product was found, and the other five were off by 0.8 eV on average (about 80%). These checks, and any counts of repeated searches, are from calculations in our DFT code, another code. The quickest 26 of 28 steps that were searched afresh in both codes had the same sort of outcome, though in one a search found only a part of the path. Their r²SCAN+rVV10 barriers and other energies differed by a mean 0.018 eV (under 2%), and by at most 0.05 eV but for two reaction energies (0.13 and 0.28 eV), whose searches probably found different products. The other 2 weren't compared. RPBE has no dispersion term, so can put a state that dispersion binds, as it does a large adsorbed molecule, far too high. The methods' agreement is therefore also counted without it. A value “on a cluster” is a hybrid's on the slab, corrected to the named method on a cluster that is cut from it, and so isn't independent of that hybrid's."], "members": [{"member": "HBr", "note": "Its own record lists a doubt. Its path starts with one bond already parted, for which no saddle was located. In its adsorbed complex a proton is shared or has passed to a base.", "r²SCAN+rVV10": 0.18, "CCSD(T) on a cluster": 0.25, "HSE06-D3(BJ)": 0.21, "rev-vdW-DF2": 0.14, "RPBE": -0.01, "ωB97M-V on a cluster": 0.24}, {"member": "HCl", "note": "Its own record lists a doubt. Its path starts with one bond already parted, for which no saddle was located. In its adsorbed complex a proton is shared or has passed to a base.", "r²SCAN+rVV10": 0.16, "CCSD(T) on a cluster": 0.21, "HSE06-D3(BJ)": 0.18, "rev-vdW-DF2": 0.13, "RPBE": 0.02, "ωB97M-V on a cluster": 0.18}, {"member": "HF", "r²SCAN+rVV10": 0.54, "CCSD(T) on a cluster": 0.76, "HSE06-D3(BJ)": 0.66, "rev-vdW-DF2": 0.49, "RPBE": 0.68, "ωB97M-V on a cluster": 0.61}], "agreement": {"margin": 0.03, "all methods but CCSD(T) on a cluster and RPBE and ωB97M-V on a cluster": {"on_each_member's_sign": {"agree": 3, "disagree": 0}, "on_each_pair's_order": {"agree": 2, "disagree": 0, "too_close_to_tell": 1}}, "all methods": {"on_each_member's_sign": {"agree": 1, "disagree": 0, "too_close_to_tell": 2}, "on_each_pair's_order": {"agree": 2, "disagree": 0, "too_close_to_tell": 1}}, "HSE06-D3(BJ) against r²SCAN+rVV10": {"on_each_member's_sign": {"agree": 3, "disagree": 0}, "on_each_pair's_order": {"agree": 2, "disagree": 0, "too_close_to_tell": 1}, "mean_difference": 0.0567, "mean_absolute_difference_as_percent_of_the_mean_size": 19.3, "mean_absolute_difference_in_changes_between_members_as_percent_of_their_mean_size": 26.3}, "rev-vdW-DF2 against r²SCAN+rVV10": {"on_each_member's_sign": {"agree": 3, "disagree": 0}, "on_each_pair's_order": {"agree": 2, "disagree": 0, "too_close_to_tell": 1}, "mean_difference": -0.04, "mean_absolute_difference_as_percent_of_the_mean_size": 13.6, "mean_absolute_difference_in_changes_between_members_as_percent_of_their_mean_size": 5.3}, "CCSD(T) on a cluster against r²SCAN+rVV10": {"on_each_member's_sign": {"agree": 3, "disagree": 0}, "on_each_pair's_order": {"agree": 2, "disagree": 0, "too_close_to_tell": 1}, "mean_difference": 0.113, "mean_absolute_difference_as_percent_of_the_mean_size": 38.6, "mean_absolute_difference_in_changes_between_members_as_percent_of_their_mean_size": 44.7}, "RPBE against r²SCAN+rVV10": {"on_each_member's_sign": {"agree": 1, "disagree": 0, "too_close_to_tell": 2}, "on_each_pair's_order": {"agree": 2, "disagree": 0, "too_close_to_tell": 1}, "mean_difference": -0.0633, "mean_absolute_difference_as_percent_of_the_mean_size": 53.4, "mean_absolute_difference_in_changes_between_members_as_percent_of_their_mean_size": 86.8}, "ωB97M-V on a cluster against r²SCAN+rVV10": {"on_each_member's_sign": {"agree": 3, "disagree": 0}, "on_each_pair's_order": {"agree": 2, "disagree": 0, "too_close_to_tell": 1}, "mean_difference": 0.05, "mean_absolute_difference_as_percent_of_the_mean_size": 17.0, "mean_absolute_difference_in_changes_between_members_as_percent_of_their_mean_size": 13.2}}}, {"quantity": "the largest rise on the whole way from the reactants to the products, any desorption included, in eV", "methods_and_checks": ["Plane-wave PAW DFT on slabs in VASP 6.6.1, with no zero-point terms. A learned potential proposed the structures, r²SCAN+rVV10 converged them, and any other method is a single point on those. Where 17 saddles from the same search were set against experiments, mostly for small molecules on silicon and metals, r²SCAN+rVV10's energy from the gas was off by 0.38 eV on average (70% of their mean size), and too low in 16. Against seven measured activation energies of eliminations from silanes, halodisilanes and germanes in the gas, r²SCAN+rVV10 with zero-point terms was off by 0.18 eV on average (8%), and missed our mark on the changes between like reactions (0.28 eV off, or about 100% of their mean size). On those molecules ωB97M-V (7%) and CCSD(T) (5%) met our marks. The highest step of one atom's removal didn't predict the measured activation energies of eight whole etches of Si and SiO₂, and missed our mark. Three of those, all by halogens or their atoms, had a stage for which no path to a stable product was found, and the other five were off by 0.8 eV on average (about 80%). These checks, and any counts of repeated searches, are from calculations in our DFT code, another code. The quickest 26 of 28 steps that were searched afresh in both codes had the same sort of outcome, though in one a search found only a part of the path. Their r²SCAN+rVV10 barriers and other energies differed by a mean 0.018 eV (under 2%), and by at most 0.05 eV but for two reaction energies (0.13 and 0.28 eV), whose searches probably found different products. The other 2 weren't compared. RPBE has no dispersion term, so can put a state that dispersion binds, as it does a large adsorbed molecule, far too high. The methods' agreement is therefore also counted without it. A value “on a cluster” is a hybrid's on the slab, corrected to the named method on a cluster that is cut from it, and so isn't independent of that hybrid's."], "members": [{"member": "HBr", "note": "Its own record lists a doubt. Its path starts with one bond already parted, for which no saddle was located. In its adsorbed complex a proton is shared or has passed to a base.", "r²SCAN+rVV10": 0.62, "CCSD(T) on a cluster": 0.54, "HSE06-D3(BJ)": 0.57, "rev-vdW-DF2": 0.57, "RPBE": 0.1, "ωB97M-V on a cluster": 0.57}, {"member": "HCl", "note": "Its own record lists a doubt. Its path starts with one bond already parted, for which no saddle was located. In its adsorbed complex a proton is shared or has passed to a base.", "r²SCAN+rVV10": 0.63, "CCSD(T) on a cluster": 0.55, "HSE06-D3(BJ)": 0.58, "rev-vdW-DF2": 0.59, "RPBE": 0.13, "ωB97M-V on a cluster": 0.58}, {"member": "HF", "r²SCAN+rVV10": 0.6, "CCSD(T) on a cluster": 0.76, "HSE06-D3(BJ)": 0.66, "rev-vdW-DF2": 0.52, "RPBE": 0.68, "ωB97M-V on a cluster": 0.61}], "agreement": {"margin": 0.03, "all methods but CCSD(T) on a cluster and RPBE and ωB97M-V on a cluster": {"on_each_member's_sign": {"agree": 3, "disagree": 0}, "on_each_pair's_order": {"agree": 0, "disagree": 2, "too_close_to_tell": 1}}, "all methods": {"on_each_member's_sign": {"agree": 3, "disagree": 0}, "on_each_pair's_order": {"agree": 0, "disagree": 2, "too_close_to_tell": 1}}, "HSE06-D3(BJ) against r²SCAN+rVV10": {"on_each_member's_sign": {"agree": 3, "disagree": 0}, "on_each_pair's_order": {"agree": 0, "disagree": 0, "too_close_to_tell": 3}, "mean_difference": -0.0133, "mean_absolute_difference_as_percent_of_the_mean_size": 8.6, "mean_absolute_difference_in_changes_between_members_as_percent_of_their_mean_size": null}, "rev-vdW-DF2 against r²SCAN+rVV10": {"on_each_member's_sign": {"agree": 3, "disagree": 0}, "on_each_pair's_order": {"agree": 0, "disagree": 0, "too_close_to_tell": 3}, "mean_difference": -0.0567, "mean_absolute_difference_as_percent_of_the_mean_size": 9.2, "mean_absolute_difference_in_changes_between_members_as_percent_of_their_mean_size": null}, "CCSD(T) on a cluster against r²SCAN+rVV10": {"on_each_member's_sign": {"agree": 3, "disagree": 0}, "on_each_pair's_order": {"agree": 0, "disagree": 0, "too_close_to_tell": 3}, "mean_difference": 0.0, "mean_absolute_difference_as_percent_of_the_mean_size": 17.3, "mean_absolute_difference_in_changes_between_members_as_percent_of_their_mean_size": null}, "RPBE against r²SCAN+rVV10": {"on_each_member's_sign": {"agree": 3, "disagree": 0}, "on_each_pair's_order": {"agree": 0, "disagree": 0, "too_close_to_tell": 3}, "mean_difference": -0.313, "mean_absolute_difference_as_percent_of_the_mean_size": 59.5, "mean_absolute_difference_in_changes_between_members_as_percent_of_their_mean_size": null}, "ωB97M-V on a cluster against r²SCAN+rVV10": {"on_each_member's_sign": {"agree": 3, "disagree": 0}, "on_each_pair's_order": {"agree": 0, "disagree": 0, "too_close_to_tell": 3}, "mean_difference": -0.03, "mean_absolute_difference_as_percent_of_the_mean_size": 5.9, "mean_absolute_difference_in_changes_between_members_as_percent_of_their_mean_size": null}}}, {"quantity": "the saddle's energy from the gas, in eV", "methods_and_checks": ["Plane-wave PAW DFT on slabs in VASP 6.6.1, with no zero-point terms. A learned potential proposed the structures, r²SCAN+rVV10 converged them, and any other method is a single point on those. Where 17 saddles from the same search were set against experiments, mostly for small molecules on silicon and metals, r²SCAN+rVV10's energy from the gas was off by 0.38 eV on average (70% of their mean size), and too low in 16. Against seven measured activation energies of eliminations from silanes, halodisilanes and germanes in the gas, r²SCAN+rVV10 with zero-point terms was off by 0.18 eV on average (8%), and missed our mark on the changes between like reactions (0.28 eV off, or about 100% of their mean size). On those molecules ωB97M-V (7%) and CCSD(T) (5%) met our marks. The highest step of one atom's removal didn't predict the measured activation energies of eight whole etches of Si and SiO₂, and missed our mark. Three of those, all by halogens or their atoms, had a stage for which no path to a stable product was found, and the other five were off by 0.8 eV on average (about 80%). These checks, and any counts of repeated searches, are from calculations in our DFT code, another code. The quickest 26 of 28 steps that were searched afresh in both codes had the same sort of outcome, though in one a search found only a part of the path. Their r²SCAN+rVV10 barriers and other energies differed by a mean 0.018 eV (under 2%), and by at most 0.05 eV but for two reaction energies (0.13 and 0.28 eV), whose searches probably found different products. The other 2 weren't compared. RPBE has no dispersion term, so can put a state that dispersion binds, as it does a large adsorbed molecule, far too high. The methods' agreement is therefore also counted without it. A value “on a cluster” is a hybrid's on the slab, corrected to the named method on a cluster that is cut from it, and so isn't independent of that hybrid's."], "members": [{"member": "HBr", "note": "Its own record lists a doubt. Its path starts with one bond already parted, for which no saddle was located. In its adsorbed complex a proton is shared or has passed to a base.", "r²SCAN+rVV10": -0.79, "CCSD(T) on a cluster": -0.54, "HSE06-D3(BJ)": -0.78, "rev-vdW-DF2": -0.87, "RPBE": -0.27, "ωB97M-V on a cluster": -0.67}, {"member": "HCl", "note": "Its own record lists a doubt. Its path starts with one bond already parted, for which no saddle was located. In its adsorbed complex a proton is shared or has passed to a base.", "r²SCAN+rVV10": -0.63, "CCSD(T) on a cluster": -0.35, "HSE06-D3(BJ)": -0.57, "rev-vdW-DF2": -0.68, "RPBE": -0.12, "ωB97M-V on a cluster": -0.5}, {"member": "HF", "r²SCAN+rVV10": -0.28, "CCSD(T) on a cluster": 0.09, "HSE06-D3(BJ)": -0.08, "rev-vdW-DF2": -0.31, "RPBE": 0.17, "ωB97M-V on a cluster": -0.1}], "agreement": {"margin": 0.03, "all methods but CCSD(T) on a cluster and RPBE and ωB97M-V on a cluster": {"on_each_member's_sign": {"agree": 3, "disagree": 0}, "on_each_pair's_order": {"agree": 3, "disagree": 0}}, "all methods": {"on_each_member's_sign": {"agree": 2, "disagree": 1}, "on_each_pair's_order": {"agree": 3, "disagree": 0}}, "HSE06-D3(BJ) against r²SCAN+rVV10": {"on_each_member's_sign": {"agree": 3, "disagree": 0}, "on_each_pair's_order": {"agree": 3, "disagree": 0}, "mean_difference": 0.09, "mean_absolute_difference_as_percent_of_the_mean_size": 15.9, "mean_absolute_difference_in_changes_between_members_as_percent_of_their_mean_size": 37.3}, "rev-vdW-DF2 against r²SCAN+rVV10": {"on_each_member's_sign": {"agree": 3, "disagree": 0}, "on_each_pair's_order": {"agree": 3, "disagree": 0}, "mean_difference": -0.0533, "mean_absolute_difference_as_percent_of_the_mean_size": 9.4, "mean_absolute_difference_in_changes_between_members_as_percent_of_their_mean_size": 9.8}, "CCSD(T) on a cluster against r²SCAN+rVV10": {"on_each_member's_sign": {"agree": 2, "disagree": 1}, "on_each_pair's_order": {"agree": 3, "disagree": 0}, "mean_difference": 0.3, "mean_absolute_difference_as_percent_of_the_mean_size": 52.9, "mean_absolute_difference_in_changes_between_members_as_percent_of_their_mean_size": 23.5}, "RPBE against r²SCAN+rVV10": {"on_each_member's_sign": {"agree": 2, "disagree": 1}, "on_each_pair's_order": {"agree": 3, "disagree": 0}, "mean_difference": 0.493, "mean_absolute_difference_as_percent_of_the_mean_size": 87.1, "mean_absolute_difference_in_changes_between_members_as_percent_of_their_mean_size": 13.7}, "ωB97M-V on a cluster against r²SCAN+rVV10": {"on_each_member's_sign": {"agree": 3, "disagree": 0}, "on_each_pair's_order": {"agree": 3, "disagree": 0}, "mean_difference": 0.143, "mean_absolute_difference_as_percent_of_the_mean_size": 25.3, "mean_absolute_difference_in_changes_between_members_as_percent_of_their_mean_size": 11.8}}}, {"quantity": "the adsorption energy, in eV", "methods_and_checks": ["Plane-wave PAW DFT on slabs in VASP 6.6.1, with no zero-point terms. A learned potential proposed the structures, r²SCAN+rVV10 converged them, and any other method is a single point on those. Where 17 saddles from the same search were set against experiments, mostly for small molecules on silicon and metals, r²SCAN+rVV10's energy from the gas was off by 0.38 eV on average (70% of their mean size), and too low in 16. Against seven measured activation energies of eliminations from silanes, halodisilanes and germanes in the gas, r²SCAN+rVV10 with zero-point terms was off by 0.18 eV on average (8%), and missed our mark on the changes between like reactions (0.28 eV off, or about 100% of their mean size). On those molecules ωB97M-V (7%) and CCSD(T) (5%) met our marks. The highest step of one atom's removal didn't predict the measured activation energies of eight whole etches of Si and SiO₂, and missed our mark. Three of those, all by halogens or their atoms, had a stage for which no path to a stable product was found, and the other five were off by 0.8 eV on average (about 80%). These checks, and any counts of repeated searches, are from calculations in our DFT code, another code. The quickest 26 of 28 steps that were searched afresh in both codes had the same sort of outcome, though in one a search found only a part of the path. Their r²SCAN+rVV10 barriers and other energies differed by a mean 0.018 eV (under 2%), and by at most 0.05 eV but for two reaction energies (0.13 and 0.28 eV), whose searches probably found different products. The other 2 weren't compared. RPBE has no dispersion term, so can put a state that dispersion binds, as it does a large adsorbed molecule, far too high. The methods' agreement is therefore also counted without it. A value “on a cluster” is a hybrid's on the slab, corrected to the named method on a cluster that is cut from it, and so isn't independent of that hybrid's."], "members": [{"member": "HBr", "note": "Its own record lists a doubt. Its path starts with one bond already parted, for which no saddle was located. In its adsorbed complex a proton is shared or has passed to a base.", "r²SCAN+rVV10": -0.97, "CCSD(T) on a cluster": -0.79, "HSE06-D3(BJ)": -0.99, "rev-vdW-DF2": -1.01, "RPBE": -0.25, "ωB97M-V on a cluster": -0.92}, {"member": "HCl", "note": "Its own record lists a doubt. Its path starts with one bond already parted, for which no saddle was located. In its adsorbed complex a proton is shared or has passed to a base.", "r²SCAN+rVV10": -0.79, "CCSD(T) on a cluster": -0.56, "HSE06-D3(BJ)": -0.74, "rev-vdW-DF2": -0.82, "RPBE": -0.14, "ωB97M-V on a cluster": -0.69}, {"member": "HF", "r²SCAN+rVV10": -0.82, "CCSD(T) on a cluster": -0.67, "HSE06-D3(BJ)": -0.74, "rev-vdW-DF2": -0.8, "RPBE": -0.51, "ωB97M-V on a cluster": -0.72}], "agreement": {"margin": 0.03, "all methods but CCSD(T) on a cluster and RPBE and ωB97M-V on a cluster": {"on_each_member's_sign": {"agree": 3, "disagree": 0}, "on_each_pair's_order": {"agree": 2, "disagree": 0, "too_close_to_tell": 1}}, "all methods": {"on_each_member's_sign": {"agree": 3, "disagree": 0}, "on_each_pair's_order": {"agree": 1, "disagree": 1, "too_close_to_tell": 1}}, "HSE06-D3(BJ) against r²SCAN+rVV10": {"on_each_member's_sign": {"agree": 3, "disagree": 0}, "on_each_pair's_order": {"agree": 2, "disagree": 0, "too_close_to_tell": 1}, "mean_difference": 0.0367, "mean_absolute_difference_as_percent_of_the_mean_size": 5.8, "mean_absolute_difference_in_changes_between_members_as_percent_of_their_mean_size": 55.6}, "rev-vdW-DF2 against r²SCAN+rVV10": {"on_each_member's_sign": {"agree": 3, "disagree": 0}, "on_each_pair's_order": {"agree": 2, "disagree": 0, "too_close_to_tell": 1}, "mean_difference": -0.0167, "mean_absolute_difference_as_percent_of_the_mean_size": 3.5, "mean_absolute_difference_in_changes_between_members_as_percent_of_their_mean_size": 33.3}, "CCSD(T) on a cluster against r²SCAN+rVV10": {"on_each_member's_sign": {"agree": 3, "disagree": 0}, "on_each_pair's_order": {"agree": 2, "disagree": 0, "too_close_to_tell": 1}, "mean_difference": 0.187, "mean_absolute_difference_as_percent_of_the_mean_size": 21.7, "mean_absolute_difference_in_changes_between_members_as_percent_of_their_mean_size": 44.4}, "RPBE against r²SCAN+rVV10": {"on_each_member's_sign": {"agree": 3, "disagree": 0}, "on_each_pair's_order": {"agree": 1, "disagree": 1, "too_close_to_tell": 1}, "mean_difference": 0.56, "mean_absolute_difference_as_percent_of_the_mean_size": 65.1, "mean_absolute_difference_in_changes_between_members_as_percent_of_their_mean_size": 227.8}, "ωB97M-V on a cluster against r²SCAN+rVV10": {"on_each_member's_sign": {"agree": 3, "disagree": 0}, "on_each_pair's_order": {"agree": 2, "disagree": 0, "too_close_to_tell": 1}, "mean_difference": 0.0833, "mean_absolute_difference_as_percent_of_the_mean_size": 9.7, "mean_absolute_difference_in_changes_between_members_as_percent_of_their_mean_size": 27.8}}}, {"quantity": "the reaction energy, in eV", "methods_and_checks": ["Plane-wave PAW DFT on slabs in VASP 6.6.1, with no zero-point terms. A learned potential proposed the structures, r²SCAN+rVV10 converged them, and any other method is a single point on those. Where 17 saddles from the same search were set against experiments, mostly for small molecules on silicon and metals, r²SCAN+rVV10's energy from the gas was off by 0.38 eV on average (70% of their mean size), and too low in 16. Against seven measured activation energies of eliminations from silanes, halodisilanes and germanes in the gas, r²SCAN+rVV10 with zero-point terms was off by 0.18 eV on average (8%), and missed our mark on the changes between like reactions (0.28 eV off, or about 100% of their mean size). On those molecules ωB97M-V (7%) and CCSD(T) (5%) met our marks. The highest step of one atom's removal didn't predict the measured activation energies of eight whole etches of Si and SiO₂, and missed our mark. Three of those, all by halogens or their atoms, had a stage for which no path to a stable product was found, and the other five were off by 0.8 eV on average (about 80%). These checks, and any counts of repeated searches, are from calculations in our DFT code, another code. The quickest 26 of 28 steps that were searched afresh in both codes had the same sort of outcome, though in one a search found only a part of the path. Their r²SCAN+rVV10 barriers and other energies differed by a mean 0.018 eV (under 2%), and by at most 0.05 eV but for two reaction energies (0.13 and 0.28 eV), whose searches probably found different products. The other 2 weren't compared. RPBE has no dispersion term, so can put a state that dispersion binds, as it does a large adsorbed molecule, far too high. The methods' agreement is therefore also counted without it. A value “on a cluster” is a hybrid's on the slab, corrected to the named method on a cluster that is cut from it, and so isn't independent of that hybrid's."], "members": [{"member": "HBr", "note": "Its own record lists a doubt. In its adsorbed complex a proton is shared or has passed to a base.", "r²SCAN+rVV10": -0.81, "CCSD(T) on a cluster": -0.83, "HSE06-D3(BJ)": -0.93, "rev-vdW-DF2": -0.84, "RPBE": -0.75, "ωB97M-V on a cluster": -0.84}, {"member": "HCl", "note": "Its own record lists a doubt. In its adsorbed complex a proton is shared or has passed to a base.", "r²SCAN+rVV10": -0.61, "CCSD(T) on a cluster": -0.59, "HSE06-D3(BJ)": -0.68, "rev-vdW-DF2": -0.64, "RPBE": -0.58, "ωB97M-V on a cluster": -0.62}, {"member": "HF", "r²SCAN+rVV10": -0.27, "CCSD(T) on a cluster": -0.19, "HSE06-D3(BJ)": -0.22, "rev-vdW-DF2": -0.28, "RPBE": -0.35, "ωB97M-V on a cluster": -0.25}], "agreement": {"margin": 0.03, "all methods but CCSD(T) on a cluster and RPBE and ωB97M-V on a cluster": {"on_each_member's_sign": {"agree": 3, "disagree": 0}, "on_each_pair's_order": {"agree": 3, "disagree": 0}}, "all methods": {"on_each_member's_sign": {"agree": 3, "disagree": 0}, "on_each_pair's_order": {"agree": 3, "disagree": 0}}, "HSE06-D3(BJ) against r²SCAN+rVV10": {"on_each_member's_sign": {"agree": 3, "disagree": 0}, "on_each_pair's_order": {"agree": 3, "disagree": 0}, "mean_difference": -0.0467, "mean_absolute_difference_as_percent_of_the_mean_size": 14.2, "mean_absolute_difference_in_changes_between_members_as_percent_of_their_mean_size": 31.5}, "rev-vdW-DF2 against r²SCAN+rVV10": {"on_each_member's_sign": {"agree": 3, "disagree": 0}, "on_each_pair's_order": {"agree": 3, "disagree": 0}, "mean_difference": -0.0233, "mean_absolute_difference_as_percent_of_the_mean_size": 4.1, "mean_absolute_difference_in_changes_between_members_as_percent_of_their_mean_size": 3.7}, "CCSD(T) on a cluster against r²SCAN+rVV10": {"on_each_member's_sign": {"agree": 3, "disagree": 0}, "on_each_pair's_order": {"agree": 3, "disagree": 0}, "mean_difference": 0.0267, "mean_absolute_difference_as_percent_of_the_mean_size": 7.1, "mean_absolute_difference_in_changes_between_members_as_percent_of_their_mean_size": 18.5}, "RPBE against r²SCAN+rVV10": {"on_each_member's_sign": {"agree": 3, "disagree": 0}, "on_each_pair's_order": {"agree": 3, "disagree": 0}, "mean_difference": 0.00333, "mean_absolute_difference_as_percent_of_the_mean_size": 10.1, "mean_absolute_difference_in_changes_between_members_as_percent_of_their_mean_size": 25.9}, "ωB97M-V on a cluster against r²SCAN+rVV10": {"on_each_member's_sign": {"agree": 3, "disagree": 0}, "on_each_pair's_order": {"agree": 3, "disagree": 0}, "mean_difference": -0.00667, "mean_absolute_difference_as_percent_of_the_mean_size": 3.6, "mean_absolute_difference_in_changes_between_members_as_percent_of_their_mean_size": 9.3}}}]}